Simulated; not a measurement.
{"step": "CH2C* + O* → CHC* + OH*", "face": "Mo(321)", "about": "Part of a network of reactions for the thermal atomic layer deposition of Mo on itself. The slab was cut from the crystal at rev-vdW-DF2's lattice (a = 3.149 Å), and is 8.2 Å thick, with its lowest 45% of atoms held. It has narrow (110) terraces, between close-packed steps. In rev-vdW-DF2's tests of this slab with Cl, CO and an adatom, a finer k-mesh than the energies' moved an energy of adsorption by up to 0.02 eV (0.9%), a wider cell (where the site was the same) by 0.010 eV (0.5%), and more held layers by 0.007 eV (0.4%), where the percentages are of those energies' mean size.", "method": "Plane-wave PAW DFT in our DFT code. rev-vdW-DF2 made the structures and vibrations, from starts that learned potentials proposed, and r²SCAN+rVV10, optB88-vdW and RPBE are single points on those structures. optB88-vdW is close kin to rev-vdW-DF2, so their agreement shows little, and RPBE has no dispersion, so it binds large fragments too weakly. A star marks what is adsorbed. Each fragment is alone in its cell on a clean face, where a film that grows is crowded and rough. Energies are electronic, with no zero-point energy unless they say so. The slab is Mo66, with its lowest 30 atoms held, in a cell of 1.11 nm² by 25 Å, with a dipole correction. Its k-mesh is 2×2 shifted for structures and 3×3 for energies, which are extrapolated from a Gaussian smearing of 0.2 eV. Each energy had a search for lower electronic states. rev-vdW-DF2's also tested for a magnet, and the other methods have spin only where it found one. Wavenumbers are with the slab held still, so by the reduced mass the stretch of a bond to one of its atoms is too low, by up to about half where that atom is much the lighter. Reactants and products are each at their lowest found, and apart, from runs that aren't among those timed here. Atoms count as bonded within 1.22 times the sum of their covalent radii plus 0.1 Å, and hollows of different stacking aren't told apart.", "search": "The learned potential PET-MAD began 18 scans and 40 guesses with the bonds half made, and refined the lowest, which it also tried at 24 other places. Another learned potential climbed from 32 copies of the lowest tops. DFT tried 3 of the lowest paths, and a lower one may exist. Moves between sites and conformers are taken to be faster than the step. One calculator jumped between all these structures, which is the likely cause of any warning on its trajectory's energy.", "known_errors": ["Against 15 barriers of small molecules on Ru, Rh, Ir and NiAl, derived from measurements (three are those of functionals that match molecular beams, one of them RPBE), the mean absolute error was 0.41 eV (46% of the mean size) in rev-vdW-DF2, 0.50 (55%) in r²SCAN+rVV10, 0.35 (39%) in optB88-vdW and 0.16 (18%) in RPBE. On average rev-vdW-DF2 put the 7 from the gas 0.56 eV (77%) too low, the 5 splittings on the surface 0.29 eV (31%) too low and the 3 recombinations 0.28 eV (22%) too high. In rev-vdW-DF2, 29 differences between them of over 0.2 eV (0.87 on average) were 58% off, and 86% had the right sign. So rev-vdW-DF2 missed our pass mark (0.2 eV and 25%, with differences under 50% off and 85% right in sign). RPBE met it. Trends between faces are barely tested. No measured case had a halogen, a precursor or a large ligand, or was on Mo or a silicide.", "A random 162 steps were searched again on PET-MAD alone, about three times as hard and from another seed. In rev-vdW-DF2 its top was over 0.1 eV lower (about 14% of a typical barrier) in 24, and that much higher in 11. Only 10 of the lower ones were converged saddles that lead to the products, and those were at most 0.5 eV lower.", "As a test of the program alone, VASP made r²SCAN+rVV10 single points on the same structures for 1099 steps of smaller fragments without spin. Its barriers differed from our DFT code's by a mean 0.004 eV (0.6% of their mean size), and by at most 0.03."], "outcome": "The top is a saddle that was converged on DFT's forces, with a negative curvature along its mode. DFT relaxations from its two sides gave the structures before and after it. Those could stop at 0.05 eV/Å, so either may be a shelf and no true minimum.", "top_above_the_reactants_eV": {"rev-vdW-DF2": 1.28, "r²SCAN+rVV10": 1.36, "optB88-vdW": 1.38, "RPBE": 1.35, "range": "0.10 eV, 7% of their mean size (0.10 eV without RPBE)"}, "reaction_energy_eV": {"rev-vdW-DF2": 0.07, "r²SCAN+rVV10": 0.05, "optB88-vdW": 0.08, "RPBE": -0.08, "range": "0.16 eV, of values near zero (0.03 eV without RPBE)", "signs": "differ, but only by RPBE's"}, "rates": {"about": "By transition-state theory, at kT/h over the highest in free energy of the top and the two sides, with no tunnelling, diffusion or count of equivalent paths. Where two fragments meet, a constant is per site, and is to be multiplied by both coverages. The adsorbate's atoms vibrate harmonically on a rigid slab, with imaginary modes and those under 50 cm⁻¹ raised to that, which understates the entropy of what is loosely bound.", "°C": [200, 300, 400], "forward": {"rev-vdW-DF2_zero_point_change_to_the_top_eV": -0.16, "rev-vdW-DF2_prefactor_over_the_top_at_300_°C_per_s": "1.3e+13", "log10_rate_constant_per_s": {"rev-vdW-DF2": [1.1, 3.3, 4.8], "r²SCAN+rVV10": [0.2, 2.5, 4.2], "optB88-vdW": [0.0, 2.4, 4.0], "RPBE": [0.4, 2.7, 4.3], "range": [1.1, 0.9, 0.8], "range_without_RPBE": [1.1, 0.9, 0.8]}}, "backward": {"rev-vdW-DF2_zero_point_change_to_the_top_eV": -0.16, "rev-vdW-DF2_prefactor_over_the_top_at_300_°C_per_s": "4.4e+12", "log10_rate_constant_per_s": {"rev-vdW-DF2": [1.4, 3.4, 4.8], "r²SCAN+rVV10": [0.3, 2.5, 4.0], "optB88-vdW": [0.5, 2.6, 4.1], "RPBE": [-0.9, 1.5, 3.2], "range": [2.3, 1.9, 1.6], "range_without_RPBE": [1.1, 0.9, 0.8]}}}, "in_rev-vdW-DF2": {"apart": {"CH2C*": "C to 3 Mo (×2); H to 1 Mo", "O*": "O to 3 Mo", "CHC*": "C to 4 Mo; C to 3 Mo", "OH*": "O to 2 Mo"}, "along_the_path": {"before": {"eV_against_the_top_on_the_structures_mesh": -0.87, "parting_C2–H3_Å": 1.19, "forming_H3–O5_Å": 2.35, "bonded": "C to 4 Mo; C to 3 Mo; H to 1 Mo; O to 3 Mo"}, "top": {"eV_against_the_top_on_the_structures_mesh": 0.0, "parting_C2–H3_Å": 1.59, "forming_H3–O5_Å": 1.3, "bonded": "C to 4 Mo; C to 3 Mo; H to 1 Mo; O to 3 Mo"}, "after": {"eV_against_the_top_on_the_structures_mesh": -1.19, "parting_C2–H3_Å": 3.92, "forming_H3–O5_Å": 0.97, "bonded": "C to 4 Mo; C to 3 Mo; O to 2 Mo"}}, "at_the_top": {"bonds_to_the_slab_Å": {"C1–Mo(s)": [2.15, 2.17, 2.21, 2.23], "C2–Mo(s)": [2.27, 2.33, 2.37], "H3–Mo(s)": [2.1], "O5–Mo(s)": [2.11, 2.12, 2.25]}, "own_bonds_Å": {"C1–C2": 1.44, "C2–H4": 1.1}, "bader_charge_e": -2.24, "bader_charges_e": {"C1": -0.88, "C2": -0.62, "H3": 0.32, "H4": 0.07, "O5": -1.12}, "work_function_eV": {"clean": 4.45, "with_it": 4.45}, "d_band_centre_of_the_bonded_atoms_when_clean_eV": -0.19, "largest_move_of_a_slab_atom_Å": 0.17, "wavenumbers_cm-1": "1448i 253 270 298 370 373 399 455 481 624 781 1031 1103 1212 2956", "structure_Å": "C1 0.00 0.00 0.18; C2 -0.20 1.36 0.64; H3 0.78 2.57 0.93; H4 -0.67 1.50 1.62; O5 0.89 3.85 1.09; Mo(s) -1.29 0.85 -1.40; Mo(s) 0.80 -1.12 -1.47; Mo(s) 1.67 1.23 -0.64; Mo(s) -1.27 -1.76 0.02; Mo(s) -0.39 3.27 -0.67; Mo(s) 2.69 3.64 0.02; Mo(s) 0.64 5.67 0.02"}}, "run_times": ["a search for a fragment's poses with the learned potential PET-MAD (70 atoms): 170 s on 16 vCPUs (Intel Xeon).", "a search for a step's saddles with the learned potential PET-MAD (71 atoms): 1,033 s on 16 vCPUs (AMD EPYC).", "rev-vdW-DF2 search for a saddle and its ends in our DFT code, with the learned potential PET-MAD choosing the steps (71 atoms): 725 s on 16 vCPUs (AMD EPYC).", "rev-vdW-DF2 relaxation of a slab in our DFT code (66 atoms): 29 s on 16 vCPUs (AMD EPYC).", "rev-vdW-DF2 single point on a slab in our DFT code, with a search for lower electronic states, 3 runs (66 to 71 atoms): 16 to 997 s each on 16 vCPUs (AMD EPYC, Intel Xeon).", "r²SCAN+rVV10 single point on a slab in our DFT code, with a search for lower electronic states, 2 runs (66 to 71 atoms): 117 to 153 s each on 16 vCPUs (AMD EPYC).", "optB88-vdW single point on a slab in our DFT code, with a search for lower electronic states, 2 runs (66 to 71 atoms): 36 to 90 s each on 16 vCPUs (AMD EPYC, Intel Xeon).", "RPBE single point on a slab in our DFT code, with a search for lower electronic states, 2 runs (66 to 71 atoms): 34 to 55 s each on 16 vCPUs (AMD EPYC).", "searches for saddles and their ends with a learned potential, and not DFT (71 atoms): 22 s on one shared H100.", "rev-vdW-DF2 force constants of an adsorbate by finite differences in our DFT code (71 atoms): 492 s on 16 vCPUs (AMD EPYC)."]}